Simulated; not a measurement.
{"formula": "Ba2HfTe2S2", "space_group": "I4/mmm", "property": "spin–orbit splittings at the band edges", "method": {"name": "r²SCAN with spin–orbit coupling", "program": "dft", "known_error": "In our tests on 11 semiconductors with no atom heavier than tellurium, r²SCAN's split-off energies were typically 5% under the measured ones (in Carrier and Wei, arXiv:cond-mat/0403409), while its gaps are usually too narrow, and its spin splittings have had only one test against measurement (Sakano et al., arXiv:1205.3005)."}, "notes": ["The bands, and so the gap, were made self-consistent with spin–orbit coupling, with no atom moved.", "The crystal has an inversion, which with time reversal keeps every level twofold, so no band's spins are split.", "The remaining notes are on the crystal's structure and ground state.", "The ground state's two gaps alone don't show whether spin–orbit coupling has inverted the bands.", "With spin–orbit coupling a gap in r²SCAN+rVV10 is usually too narrow, unless the bands are inverted, so it needn't be nearer the real one than the gap without."], "caution": "Some of these results are doubtful; see the notes after them.", "values": {"r²SCAN_gap_without_the_coupling_eV": 0.46, "r²SCAN_gap_with_the_coupling_eV": 0.25, "valence_top_at": "Γ", "conduction_bottom_at": "Γ", "valence_spin_splitting_meV": 0, "valence_spin_splitting_coefficient_α_eV_Å": 0, "conduction_spin_splitting_meV": 0, "conduction_spin_splitting_coefficient_α_eV_Å": 0}, "structure": {"cell": {"a": 4.995, "c": 17.385}, "sites": [["Ba", "4e", 0, 0, 0.3689], ["Hf", "2a", 0, 0, 0], ["Te", "4e", 0, 0, 0.1674], ["S", "4c", 0, 0.5, 0]], "relaxed_in": "r²SCAN+rVV10", "starting_structure": "a guess, made by putting other elements into another crystal's structure, and relaxing or resizing it with learned potentials"}, "ground_state": {"method": "r²SCAN+rVV10", "program": "dft", "energy_above_hull_meV_per_atom": 0, "magnetic_order": "none"}, "notes_on_the_results": {"notes": ["In so narrow a gap the coupling may have inverted the bands, which this calculation doesn't check.", "Without the coupling, the valence edge at Γ has three levels within 124 meV. With it, the second pair of levels there lies 81 meV lower than the first, and the third 841 meV lower. The closest fit to one threefold level has a split-off energy of 794 meV. That doesn't count as a value, since the coupling may have carried them past the other edge.", "Without the coupling, the conduction edge isn't a threefold level that lies clear of the other bands, so it gets no split-off energy.", "The remaining notes are on the crystal's structure and ground state.", "In r²SCAN+rVV10, a gap as narrow as this crystal's is often half the real one, or less."]}, "run_times": {"this_property": ["r²SCAN single point, 2 runs (7 atoms): 7 s (75 k-points) and 16 s (243 k-points) on 4 vCPUs (AMD EPYC).", "r²SCAN single point with band energies, 2 runs (7 atoms, 100 k-points): 10 s (bands at 3 k-points) and 16 s (bands at 60 k-points) on 4 vCPUs (AMD EPYC).", "r²SCAN+SOC single point with band energies (7 atoms, 64 k-points, with a search for the band edges over many further k-points): 12 s on 16 vCPUs (AMD EPYC).", "Together these used 6.5 vCPU-minutes."]}}